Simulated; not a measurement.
{"formula": "HgZnSe2", "space_group": "Pna2_1", "property": "point defect", "of": {"defect": "interstitial H"}, "method": {"name": "r²SCAN+rVV10 supercell at one k-point, searched from several starting structures in PBEsol, corrected for its size, and set against HSE06's band edges", "program": "VASP 6.6.1, with our DFT code for the band edges and the permittivity, and pydefect 0.10.1 for the correction", "known_error": "Hydrogen's levels were 0.07 eV from measured ones on average in eight semiconductors; formation energies were 0.5 eV off for Schottky and Frenkel pairs, nearly all in halides, and a like calculation of neutral oxygen vacancies was 0.8 eV off."}, "notes": ["Charges from +1 to −1 were calculated, in a supercell of 48 atoms whose images lie 9.9 Å apart. There, at one mean-value k-point, away from Γ, VASP relaxed twelve defect structures with PBEsol, and then, with r²SCAN+rVV10, the best at each charge that the defect held. A relaxation stops, often at its first step in the second functional, once it is predicted to gain under 4 meV more in the first or 8 meV in the second, and that gain is counted. One that runs out of steps may have up to 50 meV left. The size correction (after Kumagai and Oba) uses a static permittivity of 13.9 to 15.2 by axis.", "H₂ is taken as no richer than at 1000 K and 1 bar, and all else is at 0 K.", "Only its likeliest places were calculated, so a lower one may have been missed. Only the nearest neighbours are listed, so longer bonds may be left out.", "The remaining notes are on the crystal's structure and ground state.", "Without spin–orbit coupling, a narrow gap in r²SCAN+rVV10 of a compound of Sb, Te, Hg or Tl can be too wide as well as too narrow."], "caution": "Some of these results are doubtful; see the notes after them.", "values": {"host_band_gap_eV": 1.07, "stable_charges": [1, 0], "transition_levels": [{"charges": "+1/0", "above_valence_band_eV": 1.06, "below_conduction_band_eV": 0.01, "kind": "shallow donor"}], "formation_energy_with_fermi_level_at_valence_band_top_eV": {"+1": 0.64, "0": 1.71, "-1": 3.55}, "formation_energy_with_fermi_level_in_mid_gap_eV": 1.18, "growth_for_these_energies": {"favours_the_defect": "most", "chemical_potentials_from_elements_at_0_K_eV": {"H": -0.71}, "in_equilibrium_with": ["H₂ gas at 1000 K and 1 bar"]}}, "structure": {"cell": {"a": 7.162, "b": 8.323, "c": 6.83}, "sites": [["Hg", "4a", 0.0875, 0.1241, 0], ["Zn", "4a", 0.0788, 0.6255, 0.0027], ["Se", "4a", 0.0678, 0.6113, 0.6452], ["Se", "4a", 0.0963, 0.1387, 0.6113]], "relaxed_in": "r²SCAN+rVV10", "starting_structure": "a calculated one from the Alexandria database"}, "ground_state": {"method": "r²SCAN+rVV10", "program": "our DFT code", "energy_above_hull_meV_per_atom": 20, "magnetic_order": "none"}, "notes_on_the_results": {"notes": ["Aligned by the mean electrostatic potential, HSE06's valence-band top lies 0.28 eV below r²SCAN+rVV10's, and its conduction-band bottom 0.28 eV above r²SCAN+rVV10's, whose gap is 0.51 eV with the supercell's settings. These values leave out spin–orbit coupling, which narrows the ground state's gap by 0.10 eV. Unless it is said below, a deep level stays put while those edges move, so its depth changes by that edge's shift.", "The level (+1/0) is shallow: no deeper state of its electron was found by a search that began in PBEsol, and a hydrogen-like model with a calculated band mass of 0.08 free-electron masses binds it by under 0.01 eV. No negative state was found to be stable in the gap (though the crossing (+1/−1) lies only 0.38 eV inside the conduction band).", "At a charge of +1, it has 1 Se at 1.49 Å, and one Hg atom has moved 0.7 Å away from it.", "At a charge of −1 it or the atoms near it can rearrange, but the best such structure that was found misses being stable by 0.77 eV where it comes nearest: it has 1 Zn at 1.68 Å and 1 Hg at 2.05 Å, and one Zn atom has moved 0.8 Å towards it.", "Another form of this crystal is 3 meV per atom lower, so this one may be unstable to a distortion that this supercell can't hold."]}, "run_times": {"this_property": ["Our DFT code, r²SCAN single point, 2 runs (16 atoms): 31 s (36 k-points) and 46 s (96 k-points) on 4 vCPUs (AMD EPYC).", "Our DFT code, r²SCAN single point with band energies (16 atoms, 72 k-points, bands at 93 k-points): 37 s on 16 vCPUs (AMD EPYC).", "Our DFT code, r²SCAN single point with band energies, 2 runs (16 atoms, bands at 4 k-points): 30 s (54 k-points) and 61 s (72 k-points) on 4 vCPUs (AMD EPYC).", "Our DFT code, HSE06 single point (16 atoms, 54 k-points): 2.6 min on 32 vCPUs (AMD EPYC).", "Our DFT code, r²SCAN DFPT Γ-point phonons, permittivity and Born charges with their ground state (16 atoms, 96 k-points, further k-points of its own for the field's response): 5.2 min on 16 vCPUs (AMD EPYC).", "pydefect, finite-size charge corrections, 14 runs: 2 to 3 s each on 4 vCPUs, summing to 31 s.", "Its runs, timed or not, include those on the perfect crystal, and any on an element, but not those behind its hull of competing phases."]}}